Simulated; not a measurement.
{"pair": "Ba–Bi", "atomic_numbers": [56, 83], "series": ["Short-range repulsion between Ba and another atom", "Short-range repulsion between Bi and another atom"], "about": "The energy of two neutral atoms as they're pushed together, over that of the separate atoms in the same method. It sets how an ion scatters and slows in plasma etching, sputtering and implantation. Each value is that of the lowest electronic state found with the nuclei at rest. A real collision can be too fast to stay in that state, and can eject electrons, and in a solid the neighbours change the last few eV.", "method": "All-electron calculations in PySCF, spin-unrestricted, with scalar relativity (spin-free X2C), Gaussian nuclei, density fitting and no spin–orbit coupling. The basis is Dyall's uncontracted all-electron triple-zeta one, to which we added even-tempered diffuse functions, and d and f functions in its gaps. It has no counterpoise correction. Of the functionals, r²SCAN is the main one, and only ωB97M-V has a term for dispersion.", "search": "At each distance r²SCAN searched the spins and the numbers of filled σ, π, δ and φ orbitals, in the like double-zeta basis, with real orbitals and the symmetry C2v. It moved one electron at a time, tried the neighbouring distances' configurations and orbitals, and tried opposite spins on the two atoms. The other methods ranked up to twelve of its configurations within 2 eV of its lowest, in that basis. Its own lowest few and each of theirs were then run in the triple-zeta basis, where each method gives its lowest. They all start from r²SCAN's orbitals, so they can miss a state that it puts higher or lacks, as where Hartree–Fock would part the two spins further, or slide into another of the same symmetry. No solution's stability was tested, so one may be a saddle point, and too high. For each free atom, up to eight within 2 eV were run in every method. A d-block atom was also run from every high-spin filling of its s and d orbitals, and of their hybrids. Under about 100 eV, Hartree–Fock then made a like search of its own for the pair, and gives the lower of its two results. MP2 and CCSD(T) weren't run on that search's states.", "correlated_methods": "CCSD(T) is unrestricted MP2 in the triple-zeta basis, plus the difference between CCSD(T) and MP2 in the double-zeta one, without its highest empty orbitals. For the pair it's the lowest over the configurations that are lowest in r²SCAN, ωB97M-V or MP2. A run with an amplitude over 0.6 has broken down, and isn't counted, for the pair or for an atom. CCSD(T) also needs the same Hartree–Fock determinant in both bases. So under 100 eV it isn't given where a jump in the difference between their MP2 correlation energies suggests otherwise, as at about 0.2% of points. MP2 and CCSD(T) correlate the outer 25 of the 139 electrons, and are given only at distances where a gap still lies between those and the rest. In MP2 tests of four heavy pairs that freeze shallow shells, that raised the repulsion by up to 4% at 20 to 110 eV, and by up to 16% at a few eV.", "formulas": "ZBL, Kr–C and Molière aren't calculations of this pair. They're the general screened Coulomb formulas that simulators of sputtering and implantation use, with the last two on Firsov's screening length, as in SDTrimSP's manual (Mutzke et al., report IPP 2019-02).", "numerical_checks": "A sample of 89 pairs was searched again, about twice as widely. Atoms with open d shells are the hardest to search, and there is one such atom in 39 of those pairs, and two in 14. Of the sample's 1845 distances, the second search was over 0.05 eV lower at 5 (at worst by 0.08 eV, for Mg–La at 2.2 Å, or 4% of its energy of 2.11 eV), and the first at 4 (at worst by 0.12 eV, for Br–Zr at 2 Å, or 7.1% of its energy of -1.67 eV). At 24 test geometries of 12 pairs, a much finer grid, exact integrals on the same density, and dropping fewer nearly dependent functions each moved r²SCAN's repulsion by at most 0.004 eV, and at most 0.7%.", "lab_check": "This sort of pair hasn't been checked against measurements, which we have only for pairs of noble gases. Pairs of noble gases missed our check against 26 curves of 14 pairs, which were fitted to the scattering of fast beams between 1954 and 1974, and mostly come from one review (Leonas, Sov. Phys. Usp. 15, 266 (1973)). At the middles of those curves, from 0.4 to 78 eV, r²SCAN's closest approach is off by a mean 5.4% (the mark was 5%, the signed mean is +3.7% and the worst 13%), CCSD(T)'s by 5.4% and the ZBL formula's by 9.7%. In its changes between pairs, of a mean 0.61 Å, r²SCAN is off by 21% (the mark was a third), with the right sign in 219 of the 222 over 0.1 Å.", "doubts": ["All the methods lack spin–orbit coupling, which is strong in Bi. In rough tests of six pairs with W, Pt, Pb or Bi (smeared r²SCAN without spin, in the double-zeta basis), it raised the repulsion by 8 to 48% at 2 to 5 eV, and moved it by up to 5% near 35 eV, and by at most 0.6% over 200 eV. So the last few eV are probably too low, and the free atom's spin needn't be the real one's."], "free_atoms_in_r²SCAN": {"Ba": {"spin": 0, "highest_filled_level_eV": -3.21}, "Bi": {"spin": 3, "highest_filled_level_eV": -5.56}}, "energies_eV": [{"distance_Å": 0.4, "r²SCAN": 9635.2, "LDA": 9610.3, "PBE0": 9630.1, "ωB97M-V": 9635.4, "Hartree–Fock": 9653.4, "ZBL": 10716.9, "Kr–C": 9129.5, "Molière": 11182.0}, {"distance_Å": 0.45, "r²SCAN": 6797.2, "LDA": 6776.2, "PBE0": 6793.9, "ωB97M-V": 6798.6, "Hartree–Fock": 6816.6, "MP2": 6808.3, "CCSD(T)": 6810.5, "ZBL": 7525.2, "Kr–C": 6317.3, "Molière": 8031.3}, {"distance_Å": 0.5, "r²SCAN": 4950.1, "LDA": 4931.5, "PBE0": 4948.3, "ωB97M-V": 4952.8, "Hartree–Fock": 4973.3, "MP2": 4962.3, "CCSD(T)": 4965.9, "ZBL": 5406.1, "Kr–C": 4471.9, "Molière": 5853.6}, {"distance_Å": 0.6, "r²SCAN": 2743.4, "LDA": 2727.3, "PBE0": 2742.9, "ωB97M-V": 2746.9, "Hartree–Fock": 2771.2, "MP2": 2753.6, "CCSD(T)": 2759.6, "ZBL": 2941.5, "Kr–C": 2363.7, "Molière": 3209.1}, {"distance_Å": 0.7, "r²SCAN": 1601.6, "LDA": 1588.4, "PBE0": 1602.1, "ωB97M-V": 1605.5, "Hartree–Fock": 1627.9, "MP2": 1610.2, "CCSD(T)": 1616.0, "ZBL": 1687.5, "Kr–C": 1317.3, "Molière": 1812.4}, {"distance_Å": 0.8, "r²SCAN": 989.0, "LDA": 977.5, "PBE0": 988.8, "ωB97M-V": 991.7, "Hartree–Fock": 1009.3, "MP2": 996.4, "CCSD(T)": 999.2, "ZBL": 1007.5, "Kr–C": 761.8, "Molière": 1045.3}, {"distance_Å": 0.9, "r²SCAN": 625.6, "LDA": 617.2, "PBE0": 625.4, "ωB97M-V": 628.0, "Hartree–Fock": 640.7, "MP2": 631.9, "CCSD(T)": 633.6, "ZBL": 621.1, "Kr–C": 452.4, "Molière": 612.6}, {"distance_Å": 1.0, "r²SCAN": 402.9, "LDA": 396.1, "PBE0": 402.4, "ωB97M-V": 404.1, "Hartree–Fock": 414.2, "MP2": 407.1, "CCSD(T)": 408.4, "ZBL": 393.4, "Kr–C": 273.8, "Molière": 363.5}, {"distance_Å": 1.1, "r²SCAN": 265.7, "LDA": 260.3, "PBE0": 265.3, "ωB97M-V": 266.7, "Hartree–Fock": 274.6, "MP2": 268.7, "CCSD(T)": 269.7, "ZBL": 255.3, "Kr–C": 168.1, "Molière": 217.9}, {"distance_Å": 1.2, "r²SCAN": 180.2, "LDA": 175.9, "PBE0": 180.0, "ωB97M-V": 181.0, "Hartree–Fock": 187.2, "MP2": 182.4, "CCSD(T)": 183.3, "ZBL": 169.3, "Kr–C": 104.3, "Molière": 131.7}, {"distance_Å": 1.3, "r²SCAN": 124.6, "LDA": 121.2, "PBE0": 124.4, "ωB97M-V": 125.3, "Hartree–Fock": 130.5, "MP2": 126.4, "CCSD(T)": 127.2, "ZBL": 114.4, "Kr–C": 65.29, "Molière": 80.12}, {"distance_Å": 1.4, "r²SCAN": 87.31, "LDA": 84.44, "PBE0": 87.16, "ωB97M-V": 87.95, "Hartree–Fock": 92.38, "MP2": 88.71, "CCSD(T)": 89.4, "ZBL": 78.76, "Kr–C": 41.15, "Molière": 49.05}, {"distance_Å": 1.5, "r²SCAN": 61.59, "LDA": 59.04, "PBE0": 61.49, "ωB97M-V": 62.19, "Hartree–Fock": 65.97, "MP2": 62.57, "CCSD(T)": 63.23, "ZBL": 55.06, "Kr–C": 26.08, "Molière": 30.18}, {"distance_Å": 1.6, "r²SCAN": 43.43, "LDA": 41.05, "PBE0": 43.28, "ωB97M-V": 43.88, "Hartree–Fock": 47.32, "MP2": 44.14, "CCSD(T)": 44.75, "ZBL": 39.04, "Kr–C": 16.61, "Molière": 18.66}, {"distance_Å": 1.8, "r²SCAN": 21.13, "LDA": 19.29, "PBE0": 21.07, "ωB97M-V": 21.58, "Hartree–Fock": 24.51, "MP2": 21.76, "CCSD(T)": 22.26, "ZBL": 20.35, "Kr–C": 6.819, "Molière": 7.208}, {"distance_Å": 2.0, "r²SCAN": 9.74, "LDA": 8.442, "PBE0": 9.848, "ωB97M-V": 10.28, "Hartree–Fock": 12.82, "MP2": 10.49, "CCSD(T)": 10.86, "ZBL": 11.01, "Kr–C": 2.835, "Molière": 2.82}, {"distance_Å": 2.2, "r²SCAN": 3.652, "LDA": 2.677, "PBE0": 3.828, "ωB97M-V": 4.253, "Hartree–Fock": 6.68, "MP2": 4.438, "CCSD(T)": 4.785, "ZBL": 6.128, "Kr–C": 1.191, "Molière": 1.114}, {"distance_Å": 2.4, "r²SCAN": 0.583, "LDA": -0.196, "PBE0": 0.789, "ωB97M-V": 1.168, "Hartree–Fock": 3.33, "MP2": 1.36, "CCSD(T)": 1.602, "ZBL": 3.482, "Kr–C": 0.504, "Molière": 0.444}, {"distance_Å": 2.6, "r²SCAN": -0.837, "LDA": -1.479, "PBE0": -0.616, "ωB97M-V": -0.274, "Hartree–Fock": 1.649, "MP2": -0.043, "CCSD(T)": 0.103, "ZBL": 2.009, "Kr–C": 0.215, "Molière": 0.178}, {"distance_Å": 2.8, "r²SCAN": -1.353, "LDA": -1.9, "PBE0": -1.12, "ωB97M-V": -0.792, "Hartree–Fock": 0.631, "MP2": -0.537, "CCSD(T)": -0.467, "ZBL": 1.172, "Kr–C": 0.092, "Molière": 0.072}], "closest_approach": {"about": "The turning point of a head-on collision with that energy in the centre-of-mass frame, by interpolating each method's energies.", "values": [{"energy_eV": 1, "distance_Å": {"r²SCAN": 2.362, "LDA": 2.298, "PBE0": 2.38, "ωB97M-V": 2.417, "Hartree–Fock": 2.711, "MP2": 2.437, "CCSD(T)": 2.461, "ZBL": 2.86, "Kr–C": 2.241, "Molière": 2.223}, "formulas'_errors_in_%_of_r²SCAN's_distance": {"ZBL": 21.1, "Kr–C": -5.1, "Molière": -5.9}, "of_the_methods_but_Hartree–Fock": {"spread_in_%_of_r²SCAN's_distance": 6.9, "against_ZBL": "all stop the atoms closer together"}}, {"energy_eV": 3, "distance_Å": {"r²SCAN": 2.232, "LDA": 2.184, "PBE0": 2.242, "ωB97M-V": 2.265, "Hartree–Fock": 2.43, "MP2": 2.276, "CCSD(T)": 2.295, "ZBL": 2.454, "Kr–C": 1.987, "Molière": 1.987}, "formulas'_errors_in_%_of_r²SCAN's_distance": {"ZBL": 9.9, "Kr–C": -11.0, "Molière": -11.0}, "of_the_methods_but_Hartree–Fock": {"spread_in_%_of_r²SCAN's_distance": 4.9, "against_ZBL": "all stop the atoms closer together"}}, {"energy_eV": 10, "distance_Å": {"r²SCAN": 1.994, "LDA": 1.962, "PBE0": 1.996, "ωB97M-V": 2.007, "Hartree–Fock": 2.077, "MP2": 2.012, "CCSD(T)": 2.022, "ZBL": 2.032, "Kr–C": 1.714, "Molière": 1.731}, "formulas'_errors_in_%_of_r²SCAN's_distance": {"ZBL": 1.9, "Kr–C": -14.0, "Molière": -13.2}, "of_the_methods_but_Hartree–Fock": {"spread_in_%_of_r²SCAN's_distance": 3.0, "against_ZBL": "all stop the atoms closer together"}}, {"energy_eV": 30, "distance_Å": {"r²SCAN": 1.704, "LDA": 1.684, "PBE0": 1.703, "ωB97M-V": 1.708, "Hartree–Fock": 1.738, "MP2": 1.71, "CCSD(T)": 1.715, "ZBL": 1.679, "Kr–C": 1.469, "Molière": 1.501}, "formulas'_errors_in_%_of_r²SCAN's_distance": {"ZBL": -1.4, "Kr–C": -13.8, "Molière": -11.9}, "of_the_methods_but_Hartree–Fock": {"spread_in_%_of_r²SCAN's_distance": 1.8, "against_ZBL": "all stop the atoms farther apart"}}, {"energy_eV": 100, "distance_Å": {"r²SCAN": 1.362, "LDA": 1.353, "PBE0": 1.361, "ωB97M-V": 1.363, "Hartree–Fock": 1.377, "MP2": 1.366, "CCSD(T)": 1.368, "ZBL": 1.336, "Kr–C": 1.209, "Molière": 1.255}, "formulas'_errors_in_%_of_r²SCAN's_distance": {"ZBL": -1.9, "Kr–C": -11.2, "Molière": -7.8}, "of_the_methods_but_Hartree–Fock": {"spread_in_%_of_r²SCAN's_distance": 1.1, "against_ZBL": "all stop the atoms farther apart"}}, {"energy_eV": 300, "distance_Å": {"r²SCAN": 1.07, "LDA": 1.065, "PBE0": 1.07, "ωB97M-V": 1.071, "Hartree–Fock": 1.078, "MP2": 1.073, "CCSD(T)": 1.074, "ZBL": 1.062, "Kr–C": 0.982, "Molière": 1.037}, "formulas'_errors_in_%_of_r²SCAN's_distance": {"ZBL": -0.8, "Kr–C": -8.3, "Molière": -3.1}, "of_the_methods_but_Hartree–Fock": {"spread_in_%_of_r²SCAN's_distance": 0.8, "against_ZBL": "all stop the atoms farther apart"}}, {"energy_eV": 1000, "distance_Å": {"r²SCAN": 0.798, "LDA": 0.795, "PBE0": 0.798, "ωB97M-V": 0.798, "Hartree–Fock": 0.802, "MP2": 0.799, "CCSD(T)": 0.8, "ZBL": 0.801, "Kr–C": 0.75, "Molière": 0.808}, "formulas'_errors_in_%_of_r²SCAN's_distance": {"ZBL": 0.5, "Kr–C": -6.0, "Molière": 1.3}, "of_the_methods_but_Hartree–Fock": {"spread_in_%_of_r²SCAN's_distance": 0.6, "against_ZBL": "all stop the atoms closer together"}}, {"energy_eV": 3000, "distance_Å": {"r²SCAN": 0.584, "LDA": 0.583, "PBE0": 0.584, "ωB97M-V": 0.584, "Hartree–Fock": 0.586, "MP2": 0.585, "CCSD(T)": 0.585, "ZBL": 0.597, "Kr–C": 0.561, "Molière": 0.612}, "formulas'_errors_in_%_of_r²SCAN's_distance": {"ZBL": 2.1, "Kr–C": -3.9, "Molière": 4.7}, "of_the_methods_but_Hartree–Fock": {"spread_in_%_of_r²SCAN's_distance": 0.3, "against_ZBL": "all stop the atoms closer together"}}]}, "momentum_transfer_cross_section": {"about": "The classical scattering integral of 1 − cos θ over the impact area, at that energy in the centre-of-mass frame, by our own quadrature. A calculated curve counts only where it's positive, so the pair's attraction is left out. The nuclear stopping is the energy that the moving atom loses to one at rest, integrated over the impact area, and so is that area times half its loss in a head-on collision. It's for the elements' mean masses, and leaves out electronic stopping.", "values": [{"energy_eV": 100, "area_Å²": {"r²SCAN": 6.76, "LDA": 6.66, "PBE0": 6.75, "ωB97M-V": 6.77, "MP2": 6.79, "CCSD(T)": 6.81, "ZBL": 6.41, "Kr–C": 5.15, "Molière": 5.49}, "formulas'_errors_in_%_of_r²SCAN's_area": {"ZBL": -5.2, "Kr–C": -23.8, "Molière": -18.8}, "nuclear_stopping": {"Ba on Bi": {"energy_in_the_laboratory_eV": 166, "eV_Å²": {"r²SCAN": 536.0, "ZBL": 508.0}}, "Bi on Ba": {"energy_in_the_laboratory_eV": 252, "eV_Å²": {"r²SCAN": 816.0, "ZBL": 773.0}}}}, {"energy_eV": 300, "area_Å²": {"r²SCAN": 4.25, "LDA": 4.21, "PBE0": 4.24, "ωB97M-V": 4.25, "MP2": 4.27, "CCSD(T)": 4.27, "ZBL": 4.11, "Kr–C": 3.48, "Molière": 3.83}, "formulas'_errors_in_%_of_r²SCAN's_area": {"ZBL": -3.1, "Kr–C": -18.2, "Molière": -9.9}, "nuclear_stopping": {"Ba on Bi": {"energy_in_the_laboratory_eV": 497, "eV_Å²": {"r²SCAN": 1010.0, "ZBL": 979.0}}, "Bi on Ba": {"energy_in_the_laboratory_eV": 757, "eV_Å²": {"r²SCAN": 1540.0, "ZBL": 1490.0}}}}, {"energy_eV": 1000, "area_Å²": {"r²SCAN": 2.41, "LDA": 2.4, "PBE0": 2.41, "ωB97M-V": 2.42, "MP2": 2.42, "CCSD(T)": 2.43, "ZBL": 2.4, "Kr–C": 2.09, "Molière": 2.4}, "formulas'_errors_in_%_of_r²SCAN's_area": {"ZBL": -0.4, "Kr–C": -13.2, "Molière": -0.5}, "nuclear_stopping": {"Ba on Bi": {"energy_in_the_laboratory_eV": 1657, "eV_Å²": {"r²SCAN": 1910.0, "ZBL": 1910.0}}, "Bi on Ba": {"energy_in_the_laboratory_eV": 2522, "eV_Å²": {"r²SCAN": 2910.0, "ZBL": 2900.0}}}}, {"energy_eV": 3000, "area_Å²": {"r²SCAN": 1.34, "LDA": 1.33, "PBE0": 1.34, "ωB97M-V": 1.34, "MP2": 1.34, "CCSD(T)": 1.34, "ZBL": 1.38, "Kr–C": 1.22, "Molière": 1.44}, "formulas'_errors_in_%_of_r²SCAN's_area": {"ZBL": 3.0, "Kr–C": -9.0, "Molière": 7.4}, "nuclear_stopping": {"Ba on Bi": {"energy_in_the_laboratory_eV": 4971, "eV_Å²": {"r²SCAN": 3180.0, "ZBL": 3280.0}}, "Bi on Ba": {"energy_in_the_laboratory_eV": 7565, "eV_Å²": {"r²SCAN": 4840.0, "ZBL": 4980.0}}}}]}, "electronic_states": {"about": "In r²SCAN. The screening is the energy as a share of the bare nuclei's repulsion. The spin is the excess of electrons with one spin over those with the other, or 2S. Where S² is well over S(S + 1), the determinant mixes several spin states, and its spin needn't be the true ground state's. Other methods' spins are given where their lowest configuration's differs. A dipole is positive if the second atom's end is. The next configuration's energy is over the lowest's, and is given only where one that was run lies within 1 eV. It has to differ in its numbers of σ, π, δ or φ electrons, or of doubly filled orbitals.", "values": [{"distance_Å": 0.4, "screening": 0.0576, "electrons": "47 σ, 56 π, 28 δ, 8 φ", "spin": 1, "S²": 0.75, "highest_filled_level_eV": -2.53, "dipole_D": 0.81, "next_configuration_eV": 0.02, "starts_tried": 7}, {"distance_Å": 0.45, "screening": 0.0457, "electrons": "47 σ, 56 π, 28 δ, 8 φ", "spin": 1, "S²": 0.75, "highest_filled_level_eV": -2.42, "dipole_D": 1.43, "next_configuration_eV": 0.21, "starts_tried": 8}, {"distance_Å": 0.5, "screening": 0.037, "electrons": "46 σ, 57 π, 28 δ, 8 φ", "spin": 1, "S²": 0.75, "highest_filled_level_eV": -1.93, "dipole_D": 0.53, "next_configuration_eV": 0.1, "starts_tried": 10}, {"distance_Å": 0.6, "screening": 0.0246, "electrons": "46 σ, 57 π, 28 δ, 8 φ", "spin": 1, "S²": 0.75, "highest_filled_level_eV": -2.72, "dipole_D": -0.26, "starts_tried": 18}, {"distance_Å": 0.7, "screening": 0.0168, "electrons": "48 σ, 57 π, 28 δ, 6 φ", "spin": 1, "S²": 1.77, "highest_filled_level_eV": -3.22, "dipole_D": 0.53, "spin_in_other_methods": {"LDA": 3, "PBE0": 3, "ωB97M-V": 3, "Hartree–Fock": 5, "CCSD(T)": 3}, "starts_tried": 24}, {"distance_Å": 0.8, "screening": 0.0118, "electrons": "50 σ, 57 π, 28 δ, 4 φ", "spin": 1, "S²": 0.83, "highest_filled_level_eV": -3.37, "dipole_D": 0.63, "spin_in_other_methods": {"Hartree–Fock": 5, "MP2": 3, "CCSD(T)": 3}, "next_configuration_eV": 0.31, "starts_tried": 28}, {"distance_Å": 0.9, "screening": 0.00841, "electrons": "51 σ, 58 π, 26 δ, 4 φ", "spin": 5, "S²": 8.76, "highest_filled_level_eV": -3.39, "dipole_D": 0.0, "next_configuration_eV": 0.25, "starts_tried": 23}, {"distance_Å": 1.0, "screening": 0.00602, "electrons": "51 σ, 60 π, 24 δ, 4 φ", "spin": 1, "S²": 0.75, "highest_filled_level_eV": -3.17, "dipole_D": -1.34, "next_configuration_eV": 0.83, "starts_tried": 17}, {"distance_Å": 1.1, "screening": 0.00437, "electrons": "51 σ, 60 π, 24 δ, 4 φ", "spin": 1, "S²": 0.75, "highest_filled_level_eV": -2.86, "dipole_D": -2.08, "next_configuration_eV": 0.89, "starts_tried": 15}, {"distance_Å": 1.2, "screening": 0.00323, "electrons": "51 σ, 60 π, 24 δ, 4 φ", "spin": 1, "S²": 0.75, "highest_filled_level_eV": -2.77, "dipole_D": -2.5, "next_configuration_eV": 0.03, "starts_tried": 17}, {"distance_Å": 1.3, "screening": 0.00242, "electrons": "50 σ, 60 π, 25 δ, 4 φ", "spin": 1, "S²": 0.75, "highest_filled_level_eV": -2.13, "dipole_D": -4.08, "next_configuration_eV": 0.36, "starts_tried": 18}, {"distance_Å": 1.4, "screening": 0.00183, "electrons": "50 σ, 60 π, 25 δ, 4 φ", "spin": 1, "S²": 0.75, "highest_filled_level_eV": -2.17, "dipole_D": -4.52, "next_configuration_eV": 0.37, "starts_tried": 18}, {"distance_Å": 1.5, "screening": 0.00138, "electrons": "50 σ, 60 π, 25 δ, 4 φ", "spin": 1, "S²": 0.75, "highest_filled_level_eV": -2.07, "dipole_D": -4.63, "next_configuration_eV": 0.16, "starts_tried": 17}, {"distance_Å": 1.6, "screening": 0.00104, "electrons": "51 σ, 60 π, 24 δ, 4 φ", "spin": 1, "S²": 0.75, "highest_filled_level_eV": -2.86, "dipole_D": -1.54, "next_configuration_eV": 0.11, "starts_tried": 15}, {"distance_Å": 1.8, "screening": 0.000568, "electrons": "51 σ, 60 π, 24 δ, 4 φ", "spin": 1, "S²": 0.75, "highest_filled_level_eV": -2.84, "dipole_D": -1.79, "next_configuration_eV": 0.57, "starts_tried": 13}, {"distance_Å": 2.0, "screening": 0.000291, "electrons": "51 σ, 60 π, 24 δ, 4 φ", "spin": 1, "S²": 0.75, "highest_filled_level_eV": -2.68, "dipole_D": -2.4, "starts_tried": 14}, {"distance_Å": 2.2, "screening": 0.00012, "electrons": "51 σ, 60 π, 24 δ, 4 φ", "spin": 1, "S²": 0.76, "highest_filled_level_eV": -3.09, "dipole_D": -5.07, "starts_tried": 14}, {"distance_Å": 2.4, "screening": 2.09e-05, "electrons": "51 σ, 60 π, 24 δ, 4 φ", "spin": 1, "S²": 0.76, "highest_filled_level_eV": -3.51, "dipole_D": -6.99, "starts_tried": 15}, {"distance_Å": 2.6, "screening": -3.25e-05, "electrons": "51 σ, 60 π, 24 δ, 4 φ", "spin": 1, "S²": 0.76, "highest_filled_level_eV": -3.44, "dipole_D": -8.51, "next_configuration_eV": 0.56, "starts_tried": 14}, {"distance_Å": 2.8, "screening": -5.66e-05, "electrons": "51 σ, 60 π, 24 δ, 4 φ", "spin": 1, "S²": 0.76, "highest_filled_level_eV": -3.18, "dipole_D": -9.8, "next_configuration_eV": 0.09, "starts_tried": 18}]}, "convergence_with_the_basis": [{"distance_Å": 0.6, "r²SCAN_eV": {"double_zeta": 2812.7, "triple_zeta": 2743.4, "quadruple_zeta": 2725.5}, "triple_over_quadruple_in_%": 0.7}, {"distance_Å": 1.1, "r²SCAN_eV": {"double_zeta": 273.3, "triple_zeta": 265.7, "quadruple_zeta": 264.3}, "triple_over_quadruple_in_%": 0.5}, {"distance_Å": 1.8, "r²SCAN_eV": {"double_zeta": 21.44, "triple_zeta": 21.13, "quadruple_zeta": 20.92}, "triple_over_quadruple_in_%": 1.0}, {"distance_Å": 2.2, "r²SCAN_eV": {"double_zeta": 3.855, "triple_zeta": 3.652, "quadruple_zeta": 3.587}, "triple_over_quadruple_in_%": 1.8}], "against_VASP": {"about": "How close VASP's PAW files can come. These are other runs than those above: r²SCAN without spin and with Fermi smearing of 0.3 eV, for the pair and its atoms, so that both codes treat spin and occupations alike. The values are free energies. VASP had its PBE-made files, a cubic box of 11 Å and the stated cutoff. Its error is against PySCF with all electrons, and includes those of its frozen cores, its overlapping spheres, its cutoff and its box, and that of PySCF's basis. The box's reached 3.5% in tests with Cs, at 3 eV. VASP's error is given as a percentage only where the all-electron repulsion is over 3 eV. A null is a run that didn't converge or finish, as VASP's may not where its spheres overlap far.", "values": [{"distance_Å": 1.1, "all_electrons_eV": 264.9, "VASP_eV": {"Ba_sv and Bi at 400 eV": 169.6, "Ba_sv and Bi_d at 400 eV": 286.6, "Ba_sv_GW and Bi_sv_GW at 900 eV": 268.5}, "error_in_%": {"Ba_sv and Bi at 400 eV": -36.0, "Ba_sv and Bi_d at 400 eV": 8.2, "Ba_sv_GW and Bi_sv_GW at 900 eV": 1.4}}, {"distance_Å": 1.2, "all_electrons_eV": 179.2, "VASP_eV": {"Ba_sv and Bi at 400 eV": 132.9, "Ba_sv and Bi_d at 400 eV": 207.3, "Ba_sv_GW and Bi_sv_GW at 900 eV": 184.7}, "error_in_%": {"Ba_sv and Bi at 400 eV": -25.9, "Ba_sv and Bi_d at 400 eV": 15.7, "Ba_sv_GW and Bi_sv_GW at 900 eV": 3.1}}, {"distance_Å": 1.3, "all_electrons_eV": 123.7, "VASP_eV": {"Ba_sv and Bi at 400 eV": 104.3, "Ba_sv and Bi_d at 400 eV": 148.4, "Ba_sv_GW and Bi_sv_GW at 900 eV": 127.6}, "error_in_%": {"Ba_sv and Bi at 400 eV": -15.7, "Ba_sv and Bi_d at 400 eV": 20.0, "Ba_sv_GW and Bi_sv_GW at 900 eV": 3.2}}, {"distance_Å": 1.4, "all_electrons_eV": 86.43, "VASP_eV": {"Ba_sv and Bi at 400 eV": 81.15, "Ba_sv and Bi_d at 400 eV": 104.5, "Ba_sv_GW and Bi_sv_GW at 900 eV": 88.6}, "error_in_%": {"Ba_sv and Bi at 400 eV": -6.1, "Ba_sv and Bi_d at 400 eV": 20.9, "Ba_sv_GW and Bi_sv_GW at 900 eV": 2.5}}, {"distance_Å": 1.5, "all_electrons_eV": 60.67, "VASP_eV": {"Ba_sv and Bi at 400 eV": 61.84, "Ba_sv and Bi_d at 400 eV": 72.47, "Ba_sv_GW and Bi_sv_GW at 900 eV": 61.78}, "error_in_%": {"Ba_sv and Bi at 400 eV": 1.9, "Ba_sv and Bi_d at 400 eV": 19.5, "Ba_sv_GW and Bi_sv_GW at 900 eV": 1.8}}, {"distance_Å": 1.6, "all_electrons_eV": 42.5, "VASP_eV": {"Ba_sv and Bi at 400 eV": 45.76, "Ba_sv and Bi_d at 400 eV": 49.62, "Ba_sv_GW and Bi_sv_GW at 900 eV": 43.07}, "error_in_%": {"Ba_sv and Bi at 400 eV": 7.7, "Ba_sv and Bi_d at 400 eV": 16.7, "Ba_sv_GW and Bi_sv_GW at 900 eV": 1.3}}, {"distance_Å": 1.8, "all_electrons_eV": 20.33, "VASP_eV": {"Ba_sv and Bi at 400 eV": 22.96, "Ba_sv and Bi_d at 400 eV": 22.7, "Ba_sv_GW and Bi_sv_GW at 900 eV": 20.49}, "error_in_%": {"Ba_sv and Bi at 400 eV": 12.9, "Ba_sv and Bi_d at 400 eV": 11.6, "Ba_sv_GW and Bi_sv_GW at 900 eV": 0.8}}, {"distance_Å": 2.0, "all_electrons_eV": 8.955, "VASP_eV": {"Ba_sv and Bi at 400 eV": 10.41, "Ba_sv and Bi_d at 400 eV": 9.972, "Ba_sv_GW and Bi_sv_GW at 900 eV": 9.05}, "error_in_%": {"Ba_sv and Bi at 400 eV": 16.2, "Ba_sv and Bi_d at 400 eV": 11.4, "Ba_sv_GW and Bi_sv_GW at 900 eV": 1.1}}, {"distance_Å": 2.2, "all_electrons_eV": 2.999, "VASP_eV": {"Ba_sv and Bi at 400 eV": 3.826, "Ba_sv and Bi_d at 400 eV": 3.595, "Ba_sv_GW and Bi_sv_GW at 900 eV": 3.111}}, {"distance_Å": 2.4, "all_electrons_eV": -0.068, "VASP_eV": {"Ba_sv and Bi at 400 eV": 0.422, "Ba_sv and Bi_d at 400 eV": 0.32, "Ba_sv_GW and Bi_sv_GW at 900 eV": 0.058}}]}, "run_times": ["a free atom's levels in PySCF, in r²SCAN and then Hartree–Fock, to choose its frozen core, 2 runs (1 atoms): 6 to 11 s each on 16 vCPUs (AMD EPYC, Intel Xeon).", "all-electron runs of a free atom in PySCF: a search of its configurations in r²SCAN, and then LDA, PBE0, ωB97M-V, Hartree–Fock, MP2 and CCSD(T), 2 runs (1 atoms): 89 to 113 s each on 16 vCPUs (AMD EPYC).", "all-electron runs of the pair at each distance in PySCF: a search of its configurations in r²SCAN, and then LDA, PBE0, ωB97M-V, Hartree–Fock, MP2 and CCSD(T) (2 atoms): 14,307 s on 32 vCPUs (AMD EPYC).", "a search of the pair's configurations, in all-electron Hartree–Fock in PySCF (2 atoms): 8,739 s on 32 vCPUs (AMD EPYC).", "all-electron r²SCAN single points without spin in PySCF, of the pair and its atoms (2 atoms): 386 s on 16 vCPUs (AMD EPYC)."]}